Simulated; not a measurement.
{"formula": "PbSe2", "space_group": "Pa-3", "property": "Raman spectrum", "method": {"name": "harmonic modes at Γ, from force constants by displacements in r²SCAN+rVV10, and Born charges and Raman tensors by perturbation theory in r²SCAN, with Placzek's formula for a powder's areas at 532 nm and 300 K, off resonance", "program": "The DFT code, with our own scripts for the modes, their symmetries and their areas", "known_error": "In our tests on 40 insulators, half of 110 measured Raman lines were met within 1.4%, and nine in ten within 7%; the line of largest area was the one that is measured strongest in 8 of 10 crystals (whose spectra we took from memory), and no efficiency was set against a measured one."}, "notes": ["Strongest means of largest area. Widths aren't calculated, and a narrow line may stand taller.", "Only a few kinds of bond are examined in naming a mode's motion, so it may also stretch others.", "The vibrations are calculated without spin–orbit coupling, which can shift them with such heavy atoms.", "The remaining notes are on the crystal's structure and ground state.", "The ground state's two gaps alone don't show whether spin–orbit coupling has inverted the bands.", "Without spin–orbit coupling, the gap in r²SCAN+rVV10 of a compound of Pb, Bi or Po can be far wider than the real one, as it is in PbTe and Bi₂Te₃.", "With spin–orbit coupling a gap in r²SCAN+rVV10 is usually too narrow, unless the bands are inverted, so it needn't be nearer the real one than the gap without."], "caution": "Some of these results are doubtful; see the notes after them.", "values": {"lines_allowed_by_symmetry": 5, "strongest_line_cm-1": 119, "strongest_line_percent_of_area": 70, "strongest_line_efficiency_1e-9_per_cm_per_sr": 67000, "total_efficiency_1e-9_per_cm_per_sr": 95000, "lines": [{"frequency_cm-1": 118, "symmetry": "Tg", "area_percent_of_strongest": 12, "kinetic_energy_and_motion": "Se 100%; turns Se₂ groups"}, {"frequency_cm-1": 119, "symmetry": "Eg", "area_percent_of_strongest": 100, "kinetic_energy_and_motion": "Se 100%; turns Se₂ groups"}, {"frequency_cm-1": 127, "symmetry": "Tg", "area_percent_of_strongest": 4, "kinetic_energy_and_motion": "Se 100%; turns Se₂ groups"}, {"frequency_cm-1": 264, "symmetry": "Tg", "area_percent_of_strongest": "<1", "kinetic_energy_and_motion": "Se 100%; stretches Se–Se"}, {"frequency_cm-1": 271, "symmetry": "Ag", "area_percent_of_strongest": 27, "kinetic_energy_and_motion": "Se 100%; stretches Se–Se"}], "optical_modes_by_where_symmetry_allows_them": {"Raman": "Ag + Eg + 3Tg", "infrared": "5Tu", "neither Raman nor infrared": "2Au + 2Eu"}, "mean_electronic_permittivity": 11.25}, "structure": {"cell": {"a": 7.179}, "sites": [["Pb", "4a", 0, 0, 0], ["Se", "8c", 0.4048, 0.4048, 0.4048]], "relaxed_in": "r²SCAN+rVV10", "starting_structure": "a calculated one from the Open Quantum Materials Database"}, "ground_state": {"method": "r²SCAN+rVV10", "program": "dft", "energy_above_hull_meV_per_atom": 67, "magnetic_order": "none"}, "notes_on_the_results": {"notes": ["With a least direct gap of only 0.81 eV in r²SCAN+rVV10, the Raman strengths are rough, and in our test a gap of 1.2 eV gave ZnO the wrong strongest line. They grow fast as a gap narrows, so any error in the gap shows in them, and a laser of 2.33 eV that is near the real gap, or above it, gives other strengths, by resonance.", "The lowest frequency is too near zero to tell whether the crystal would distort, since for such a vibration a real one under 20 cm⁻¹ can't be told from an imaginary one.", "In its harmonic spectrum, by frozen waves, a mode at Γ or on the zone's boundary is too soft, beside the calculation's noise, to be sure of its frequency or that it's real.", "The remaining notes are on the crystal's structure and ground state.", "Another structure of this formula, one from the Materials Project in space group I4/mcm, lies 37 meV per atom below the crystal."]}, "run_times": {"this_property": ["r²SCAN+rVV10 finite-difference Γ-point phonons with their ground state (12 atoms, 54 k-points): 32 s on 16 vCPUs (AMD EPYC).", "r²SCAN DFPT permittivity and Born charges with their ground state (12 atoms, 54 k-points, 432-point k-mesh for the density and further k-points of its own for the field's response): 80 s on 16 vCPUs (AMD EPYC).", "r²SCAN DFPT Raman tensors and χ⁽²⁾ with their ground state (12 atoms, 4×4×4 k-mesh, 9×9×9 k-mesh for the density and further k-points of its own for the field's response): 8.8 min on 16 vCPUs (AMD EPYC).", "Together these used 2.8 vCPU-hours."]}}